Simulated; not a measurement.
{"formula": "NiCoFeF6", "space_group": "P4_2nm", "property": "electric field gradients and quadrupole couplings", "method": {"name": "r²SCAN+U (U = 2.4 eV on Ni, 2.3 eV on Co and 2.5 eV on Fe)", "program": "our DFT code", "known_error": "In our tests on 74 crystals, none a known magnet or with a U, 83 quadrupole couplings lay typically 10% from the measured ones, but small ones can be far off, and in four salts with nearly degenerate d orbitals Fe's Mössbauer splittings were mostly 1.6 to 3 times too large."}, "notes": ["The gradients are for atoms at rest. Vzz is the tensor's principal value of largest size. A coupling is the size of eQVzz/h, for the isotope's tabulated quadrupole moment Q (Stone, IAEA, INDC(NDS)-0833, 2021). A site's number counts its element's sites in the structure's order.", "The gradient at Ni is less sure than the known error says. In our repeats of gradients over 0.3 × 10²¹ V/m² that passed our other checks, our DFT code's and VASP's sizes differed by over a quarter at 17 of 48 sites of Ni and 12 of 44 of Ir, against 4% of all others.", "The gradients are those of the magnetic state, whose order, uneven filling of the orbitals or slight distortion can give a site a gradient or an asymmetry that the structure's symmetry forbids. Where it makes a site's atoms differ, the largest is given. An NQR line leaves out the hyperfine field of that order, which would split it.", "The remaining notes are on the crystal's structure and ground state.", "In our tests on five chlorides and bromides, the gap in r²SCAN with a U was up to 1.5 eV too narrow. We have tested no fluoride, whose gap may be several eV too narrow.", "r²SCAN+U can choose the wrong magnetic order, or give one to a crystal that really has none."], "caution": "The crystal's structure or ground state is in some doubt; see the notes after the results.", "values": {"sites": {"Ni": {"Vzz_1e21_V_per_m2": -2.29, "asymmetry": 0.05, "isotope": "61Ni", "quadrupole_coupling_size_MHz": 8.99, "highest_NQR_line_MHz": 4.49}, "Co": {"Vzz_1e21_V_per_m2": -9.71, "asymmetry": 0.01, "Vzz_axis": "along c", "isotope": "59Co", "quadrupole_coupling_size_MHz": 98.6, "highest_NQR_line_MHz": 21.1}, "Fe": {"Vzz_1e21_V_per_m2": 18.5, "asymmetry": 0.24}, "F1": {"Vzz_1e21_V_per_m2": -7.77, "asymmetry": 0.31}, "F2": {"Vzz_1e21_V_per_m2": -6.97, "asymmetry": 0.65}, "F3": {"Vzz_1e21_V_per_m2": -7.69, "asymmetry": 0.7}}}, "structure": {"cell": {"a": 4.689, "c": 9.555}, "sites": [["Ni", "2a", 0, 0, 0], ["Co", "2a", 0, 0, 0.334], ["Fe", "2a", 0, 0, 0.6667], ["F", "4c", 0.1951, 0.1951, 0.1642], ["F", "4c", 0.1971, 0.1971, 0.839], ["F", "4c", 0.2001, 0.2001, 0.4974]], "relaxed_in": "r²SCAN+U (U = 2.4 eV on Ni, 2.3 eV on Co and 2.5 eV on Fe)", "starting_structure": "a calculated one from the Alexandria database"}, "ground_state": {"method": "r²SCAN+U", "program": "our DFT code", "energy_above_hull_meV_per_atom": 3, "magnetic_order": "antiferromagnetic"}, "notes_on_the_results": {"notes": ["By Löwdin's projections, Co's d orbitals hold 7.18 electrons, and dxy + dx²−y² − (dxz + dyz)/2 − dz² is −0.34, with z along the axis of Vzz. These counts move charge from anions to cations, so they compare only between sites with like neighbours, and to about 0.03 electron. A positive imbalance makes Vzz more positive, but uneven p orbitals, which aren't counted, often outweigh it.", "The remaining notes are on the crystal's structure and ground state.", "The electrons with a U may settle in several states, and this is the lowest that a search found in this cell."]}, "run_times": {"this_property": ["Our DFT code, r²SCAN+U single point with electric field gradients (18 atoms, 192 k-points, spin-polarised): 49 s on 16 vCPUs (AMD EPYC).", "Our DFT code, r²SCAN+U single point (18 atoms, 192 k-points, spin-polarised): 48 s on 16 vCPUs (AMD EPYC).", "Together these used 26 vCPU-minutes."]}}